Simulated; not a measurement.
{"formula": "SrS", "space_group": "Fm-3m", "property": "the formation energy and the cohesive energy", "method": {"name": "the RPA on formation and cohesion, starting from the crystal as relaxed in r²SCAN+rVV10", "program": "VASP 6.6.1", "as_run": ["VASP calculated the energy by the RPA, with exact exchange, on r²SCAN's orbitals, for the structure that r²SCAN+rVV10 relaxed, and moved no atom."], "by_quantity": ["formation energy, cohesive energy: RPA"], "in_general": "Exact exchange plus correlation in the random-phase approximation (RPA), on r²SCAN's orbitals, for the relaxed crystal, its elements and most free atoms, without vibrations. It takes metals and magnets. In our tests it missed 41 measured formation enthalpies by 0.05 eV per atom on average, and r²SCAN by 0.07. Twelve light insulators' cohesive energies were 0.1 to 0.4 eV per atom below the measurements in Goldzak et al. (2022). VASP gives the exchange and correlation energies. In a second check, our DFT code repeats them for the crystal and most elements, but no free atom. Our own scripts combine and extrapolate runs with several cutoffs, k-meshes, boxes and frozen cores.", "caveats": ["The error is judged from the changes with the k-mesh and from tests against a second program. The cohesive energy's error also has an allowance for the free atoms, which is largest, and partly a guess, for an open d shell. Both errors leave out the RPA's own error.", "The RPA's orbitals, r²SCAN's and not PBEsol's, were chosen here partly because they matched measured energies and volumes slightly better, in tests that may have included this crystal."]}, "notes": ["VASP calculated the energy by the RPA, with exact exchange, on r²SCAN's orbitals, for the structure that r²SCAN+rVV10 relaxed, and moved no atom.", "The error is judged from the changes with the k-mesh and from tests against a second program. The cohesive energy's error also has an allowance for the free atoms, which is largest, and partly a guess, for an open d shell. Both errors leave out the RPA's own error. Between two forms of one formula the elements cancel, which usually leaves an error of 0.01 to 0.025 eV per atom. The calculations went as far as 125 k-points for SrS."], "structure": {"cell": {"a": 6.017}, "sites": [["Sr", "4a", 0, 0, 0], ["S", "4b", 0.5, 0.5, 0.5]], "relaxed_in": "r²SCAN+rVV10", "starting_structure": "a measured one from the Crystallography Open Database"}, "values": {"formation_energy_by_the_RPA_in_eV_per_atom": -2.48, "cohesive_energy_by_the_RPA_in_eV_per_atom": 4.62}, "notes_on_the_results": {"notes": ["Formation energy by the RPA: −2.48 ± 0.03 eV per atom, from fcc Sr (space group Fm-3m) and orthorhombic S₈ (space group Fddd), whose energies were found beforehand. That form of S is over our size limit for this set-up of the RPA, so its energy is taken as that of rhombohedral S₆ (space group R-3), less the 40 meV per atom by which r²SCAN+rVV10 puts that above it. Solid Sr and S are as r²SCAN+rVV10 relaxed them.", "r²SCAN+rVV10 itself gives a formation energy of −2.489 eV per atom.", "Cohesive energy by the RPA: 4.62 ± 0.05 eV per atom, from free atoms, without zero-point motion. For comparison, it gives 1.53 for fcc Sr and 2.73 for orthorhombic S₈, in eV per atom.", "r²SCAN+rVV10 itself gives a cohesive energy of 5.00 eV per atom. On the same structure as the RPA, exact exchange alone gives 3.4 eV per atom."], "on_the_method": {"uncertainty_of_the_calculation": {"formation energy": "0.03 eV per atom", "cohesive energy": "0.05 eV per atom"}}}, "run_times": {"this_calculation": ["Choice of k-meshes: 1 s on 4 vCPUs (AMD EPYC).", "VASP, r²SCAN ground state, 4 runs (2 atoms): from 11 s (3×3×3 k-mesh) to 20 s (5×5×5 k-mesh) on 16 vCPUs, summing to 57 s.", "VASP, RPA@r²SCAN total energy with its ground state (2 atoms, 4×4×4 k-mesh, 400 eV cutoff, all bands, 267 eV response cutoff): 2.2 min on 16 vCPUs (AMD EPYC).", "VASP, RPA@r²SCAN total energy at reduced cutoffs with its ground state, 2 runs (2 atoms, 320 eV cutoff, bands to 220 eV, 150 eV response cutoff): 37 s (4×4×4 k-mesh) and 92 s (5×5×5 k-mesh) on 16 vCPUs.", "Together these used 86 vCPU-minutes."]}}